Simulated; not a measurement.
{"material": "Sn(100) on TaN(11−20) (ε-TaN structure)", "family": "metal films on conducting carbides and nitrides", "design": {"metal": "Sn(100)", "substrate": "epsilon-TaN(11-20)"}, "interface": "Sn(100) on TaN(11−20) (ε-TaN structure)", "metal_structure": "β-tin", "model": "A clean film on a clean face, at 0 K. It is strained to a common cell with at least six of its atoms to a layer, and never to a smaller one or a multiple of that, even where the two lattices match, so it usually meets the face at many different sites. The work of adhesion is the work to part them, or twice the metal's surface energy if that is less. The contact angle follows from it by the Young–Dupré equation.", "method": "r²SCAN+rVV10 with PAW at 450 eV, in the DFT code. The learned potential PET-MAD searched for the face's reconstruction and the film's placing, and DFT relaxed the lowest that it found, with the ceramic's lower half held and the film's outer layers rigid. There is no dipole correction. Each material's crystal and surface energy, and an insulator's band edges, were calculated once beforehand, and aren't among this design's timed runs.", "check_against_measurements": {"summary": "The work of adhesion was compared with published wetting, mostly read at second hand (Samsonov 1980, Xiao 1996, Nicholas 1998, Frage 2002, and others). Nearly all is of liquid drops, whose works were divided by 0.78, the median ratio of the liquids' measured tensions to the calculated surface energies. Only six pairs on these crystals were scored, too few for a verdict. Changes between Ag, Cu, Co and Ni on TiN were 0.89 J/m² off, against 1.68 for predicting none. The one change of substrate was 2.7 J/m² off, against a single doubtful angle for Co on ZrN, so the least change is supported only for a change of metal. On TiN and TiC, Ag, Cu, Co and Sn came out 0.5 to 1.2 J/m² too high. Pairs that reacted in the laboratory or were disputed were left out, though some are allowed here, such as Co on TiC. The angle was not scored, and the height is unchecked. Those six are all on the rock salt structure. Two that were found later, Cu on Mo₂C and Ag on Ti₂SnC, were missed by 0.1 and 0.2 J/m². The second was calculated to wet fully, so its value is just twice silver's surface energy. The other structures are unchecked, as are films of Sb, Bi and compounds.", "properties": {"work of adhesion": {"bar": "missed, with an error in a change of 1.30 J/m² where at most 0.45 was allowed, on 4 independent changes where 8 were needed", "least_change_taken_as_resolved": "1.5 J/m²"}}}, "known_limit": "The work to part is the strained film's, while the metal's surface energy is the unstrained one. The contact angle, the cap on the work of adhesion and any interface energy therefore mix the two, and may be biased where the strain changes the film's area by over 5%, as it does in this cell. The size of that bias wasn't calculated.", "work_of_adhesion_J_per_m2": 1.02, "work_to_part_J_per_m2": 1.02, "work_to_part_before_sides_relax_J_per_m2": 1.4, "work_to_part_by_PET_MAD_J_per_m2": 0.82, "given_back_as_sides_relax_J_per_m2": {"film": 0.21, "ceramic": 0.18}, "contact_angle_degrees": 45, "metal_surface_energy_J_per_m2": 0.59, "ceramic_surface_energy_mean_of_both_faces_J_per_m2": 2.79, "first_layer_above_highest_ceramic_atom_angstrom": 2.33, "first_layer_to_nearest_ceramic_atom": {"Sn–Ta": {"least_angstrom": 3.67, "mean_angstrom": 3.69, "film_atoms": 6, "film_atoms_near_the_least": 6, "near_means_within_angstrom": 0.35}, "Sn–N": {"least_angstrom": 2.35, "mean_angstrom": 2.37, "film_atoms": 6, "film_atoms_near_the_least": 6, "near_means_within_angstrom": 0.35}}, "in_the_top_angstrom_of_a_cell_of_the_bare_face": "3 N and 3 Ta", "area_angstrom2": 52.2, "film_principal_strains": [-0.01, -0.0504], "angle_as_laid_between_film_shortest_in_plane_bond_and_face_shortest_repeat_degrees": 14.5, "k_mesh": [4, 3, 1], "crystals": ["TaN is indexed in P-62m, with a = 5.189 Å, c = 2.904 Å, as DFT relaxed it. It started from the Crystallography Open Database's entry 2106407, which PET-MAD relaxed first."], "registry": "Every atom of the first layer ends atop one N of the ceramic, within 0.07 Å sideways.", "structure_relaxed_by_PET_MAD": {"cell_angstrom": [[0.0, 5.809, 0.0], [-8.988, 0.0, 0.0], [0.0, 0.0, 31.584]], "elements": ["Ta", "Ta", "Ta", "Ta", "Ta", "Ta", "N", "N", "N", "N", "N", "N", "Ta", "Ta", "Ta", "Ta", "Ta", "Ta", "N", "N", "N", "N", "N", "N", "Ta", "Ta", "Ta", "Ta", "Ta", "Ta", "N", "N", "N", "N", "N", "N", "Ta", "Ta", "Ta", "Ta", "Ta", "Ta", "N", "N", "N", "N", "N", "N", "Sn", "Sn", "Sn", "Sn", "Sn", "Sn", "Sn", "Sn", "Sn", "Sn", "Sn", "Sn", "Sn", "Sn", "Sn", "Sn", "Sn", "Sn", "Sn", "Sn", "Sn", "Sn", "Sn", "Sn"], "positions_angstrom": [[-2.825, 1.452, 6.363], [-2.825, 4.356, 6.363], [-0.002, 0.0, 6.491], [-0.002, 2.905, 6.491], [-6.167, 1.452, 6.363], [-6.167, 4.356, 6.363], [-4.496, 5.808, 6.464], [-4.496, 2.904, 6.464], [-7.264, 5.808, 5.5], [-7.264, 2.904, 5.5], [-1.728, 0.0, 5.5], [-1.728, 2.904, 5.5], [-7.449, 1.452, 8.846], [-7.449, 4.356, 8.846], [-4.494, 5.808, 8.682], [-4.494, 2.904, 8.682], [-1.54, 1.452, 8.845], [-1.54, 4.356, 8.845], [-0.0, 5.808, 9.249], [-0.0, 2.904, 9.249], [-2.729, 0.0, 9.819], [-2.729, 2.904, 9.819], [-6.259, 0.0, 9.819], [-6.259, 2.904, 9.819], [-2.994, 1.453, 11.4], [-2.994, 4.358, 11.4], [-0.008, -0.0, 11.333], [-0.009, 2.904, 11.333], [-6.005, 1.454, 11.4], [-6.005, 4.358, 11.4], [-4.499, 0.0, 12.242], [-4.499, 2.905, 12.242], [-7.271, 0.002, 12.361], [-7.272, 2.906, 12.36], [-1.73, 0.0, 12.363], [-1.732, 2.905, 12.364], [-7.47, 1.455, 13.926], [-7.47, 4.359, 13.926], [-4.501, 1.455, 13.97], [-4.501, 4.359, 13.969], [-1.533, 1.454, 13.927], [-1.532, 4.359, 13.927], [-0.004, 0.001, 14.607], [-0.011, 2.905, 14.607], [-3.022, 0.002, 14.686], [-3.03, 2.906, 14.686], [-5.972, 0.001, 14.686], [-5.98, 2.906, 14.685], [-3.017, 2.907, 16.988], [-6.016, 2.909, 16.991], [-9.01, 2.908, 16.931], [-2.984, 0.004, 16.994], [-5.983, 0.004, 16.988], [-8.977, 0.004, 16.929], [0.319, 0.009, 20.165], [-2.674, 0.009, 20.19], [-5.672, 0.008, 20.198], [-0.356, 2.912, 20.163], [-3.354, 2.912, 20.201], [-6.353, 2.912, 20.194], [-1.155, 2.91, 23.151], [-4.15, 2.91, 23.151], [-7.146, 2.91, 23.151], [-1.904, 0.006, 23.151], [-4.9, 0.006, 23.151], [-7.895, 0.006, 23.151], [0.343, 0.006, 26.084], [-2.652, 0.006, 26.084], [-5.648, 0.006, 26.084], [-0.406, 2.91, 26.084], [-3.402, 2.91, 26.084], [-6.397, 2.91, 26.084]]}, "structure_relaxed_by_DFT": {"cell_angstrom": [[0.0, 5.809, 0.0], [-8.988, 0.0, 0.0], [0.0, 0.0, 31.584]], "elements": ["Ta", "Ta", "Ta", "Ta", "Ta", "Ta", "N", "N", "N", "N", "N", "N", "Ta", "Ta", "Ta", "Ta", "Ta", "Ta", "N", "N", "N", "N", "N", "N", "Ta", "Ta", "Ta", "Ta", "Ta", "Ta", "N", "N", "N", "N", "N", "N", "Ta", "Ta", "Ta", "Ta", "Ta", "Ta", "N", "N", "N", "N", "N", "N", "Sn", "Sn", "Sn", "Sn", "Sn", "Sn", "Sn", "Sn", "Sn", "Sn", "Sn", "Sn", "Sn", "Sn", "Sn", "Sn", "Sn", "Sn", "Sn", "Sn", "Sn", "Sn", "Sn", "Sn"], "positions_angstrom": [[-2.825, 1.452, 6.363], [-2.825, 4.356, 6.363], [-0.002, 0.0, 6.491], [-0.002, 2.905, 6.491], [-6.167, 1.452, 6.363], [-6.167, 4.356, 6.363], [-4.496, 5.808, 6.464], [-4.496, 2.904, 6.464], [-7.264, 5.808, 5.5], [-7.264, 2.904, 5.5], [-1.728, 0.0, 5.5], [-1.728, 2.904, 5.5], [-7.449, 1.452, 8.846], [-7.449, 4.356, 8.846], [-4.494, 5.808, 8.682], [-4.494, 2.904, 8.682], [-1.54, 1.452, 8.845], [-1.54, 4.356, 8.845], [-0.0, 5.808, 9.249], [-0.0, 2.904, 9.249], [-2.729, 0.0, 9.819], [-2.729, 2.904, 9.819], [-6.259, 0.0, 9.819], [-6.259, 2.904, 9.819], [-3.0, 1.452, 11.4], [-3.0, 4.356, 11.4], [-0.0, -0.0, 11.317], [-0.002, 2.904, 11.317], [-5.988, 1.452, 11.4], [-5.988, 4.356, 11.4], [-4.494, -0.0, 12.226], [-4.495, 2.904, 12.226], [-7.255, -0.0, 12.349], [-7.256, 2.904, 12.348], [-1.732, -0.0, 12.349], [-1.734, 2.904, 12.35], [-7.453, 1.452, 13.905], [-7.453, 4.356, 13.905], [-4.494, 1.452, 13.942], [-4.494, 4.356, 13.942], [-1.536, 1.452, 13.905], [-1.536, 4.356, 13.905], [0.006, -0.0, 14.553], [-0.007, 2.904, 14.553], [-2.995, -0.0, 14.665], [-3.009, 2.904, 14.664], [-5.98, -0.0, 14.664], [-5.994, 2.904, 14.664], [-3.066, 2.905, 17.018], [-6.066, 2.905, 17.017], [-9.061, 2.905, 16.946], [-2.925, 0.001, 17.018], [-5.925, 0.001, 17.018], [-8.918, 0.001, 16.947], [0.282, 0.006, 20.12], [-2.712, 0.006, 20.169], [-5.706, 0.006, 20.168], [-0.318, 2.91, 20.12], [-3.318, 2.91, 20.168], [-6.311, 2.91, 20.169], [-1.15, 2.909, 23.161], [-4.146, 2.909, 23.161], [-7.142, 2.909, 23.161], [-1.9, 0.005, 23.161], [-4.895, 0.005, 23.161], [-7.891, 0.005, 23.161], [0.347, 0.005, 26.095], [-2.648, 0.005, 26.095], [-5.644, 0.005, 26.095], [-0.402, 2.909, 26.095], [-3.397, 2.909, 26.095], [-6.393, 2.909, 26.095]]}, "run_times": ["search of a film's placings with PET-MAD (72 atoms): 59 s on 16 vCPUs (AMD EPYC).", "r²SCAN+rVV10 relaxation of a slab, 5 runs (24 to 72 atoms): 69 to 294 s each on 16 vCPUs (AMD EPYC)."]}